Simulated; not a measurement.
{"formula": "PtSnSe4", "space_group": "P2/m", "property": "band gap", "method": {"name": "HSE06, without phonons or spin–orbit coupling, but for the values that name the coupling", "program": "dft", "known_error": "In our tests on nine compounds of Pd, Pt or Ir without moments, none an oxide, fluoride or chloride, HSE06 missed the measured gap by 0.3 eV on average, either way."}, "notes": ["HSE06's band edges were sought on its k-mesh, at points where the ground state's bands lie at or near their edges, and where its own levels pointed to a narrower gap. So a place that symmetry doesn't fix is usually taken from those bands, and is only rough.", "The change that spin–orbit coupling makes to the gap is from HSE06 made self-consistent with it.", "Coordinates of k are in the reciprocal axes of the conventional cell."], "caution": "The crystal's structure or ground state is in some doubt; see the notes after the results.", "structure": {"cell": {"a": 6.519, "b": 3.78, "c": 5.784, "beta": 91.2}, "sites": [["Pt", "1a", 0, 0, 0], ["Sn", "1e", 0.5, 0.5, 0], ["Se", "2m", 0.3171, 0, 0.2601], ["Se", "2n", 0.1432, 0.5, 0.763]], "relaxed_in": "r²SCAN+rVV10", "starting_structure": "a calculated one from the Open Quantum Materials Database"}, "values": {"band_gap_eV": 0.88, "gap_type": "indirect", "valence_top_at": "Γ", "conduction_bottom_at": "near k = (0.2, 0.28, −0.18)", "least_direct_gap_eV": 1.2, "least_direct_gap_at": "Γ", "band_gap_with_spin_orbit_eV": 0.87, "least_direct_gap_with_spin_orbit_eV": 1.17}, "ground_state": {"method": "r²SCAN+rVV10", "program": "dft", "energy_above_hull_meV_per_atom": 13, "band_gap_eV": 0.53, "band_gap_with_spin_orbit_eV": 0.51, "magnetic_order": "none"}, "notes_on_the_results": {"notes": ["The remaining notes are on the crystal's structure and ground state.", "The crystal's relaxation moved far from the starting structure.", "The crystal lies 13 meV per atom above another structure of this formula, one from our own calculations in space group P-1."]}, "run_times": {"this_property": ["HSE06 single point with band energies (6 atoms, 96 k-points, bands at 4 k-points): 27 s on 16 vCPUs (AMD EPYC).", "HSE06 single point (6 atoms, 96 k-points): 43 s on 16 vCPUs (AMD EPYC).", "HSE06 single point with band energies (6 atoms, 45 k-points, bands at 1 k-point): 10 s on 16 vCPUs (AMD EPYC).", "HSE06+SOC single point with band energies (6 atoms, 45 k-points, bands at 1 k-point): 59 s on 16 vCPUs (AMD EPYC).", "Together these used 37 vCPU-minutes."]}}